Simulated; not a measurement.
{"formula": "LiZnAsO4·H2O", "space_group": "Pna2_1", "property": "elastic stiffness", "method": {"name": "r²SCAN, from the stresses under strains of about 1% with the atoms relaxed, at 0 K", "program": "dft", "known_error": "In our tests of r²SCAN on semiconductors and insulators without moments, the bulk modulus was typically 6% from the measured one (167 crystals), and the shear modulus 4%, mostly too high (57)."}, "notes": ["The constants are the independent ones, in Voigt's notation, with x along a and y in the plane of a and b.", "The first three moduli are a polycrystal's, as Hill's means of Reuss's and Voigt's bounds, and they give the sound speeds and the Debye temperature. The hydrostatic bulk modulus is a single crystal's, in the limit of zero pressure. The minimum conductivity is Cahill's estimate of what vibrations alone would carry in the same solid fully disordered, at high temperature, and isn't the crystal's.", "An elastically stable crystal can still have unstable vibrations.", "The remaining notes are on the crystal's structure and ground state.", "The gap in r²SCAN is typically 20 to 30% too narrow, by our tests."], "structure": {"cell": {"a": 11.032, "b": 8.221, "c": 5.098}, "sites": [["Li", "4a", 0.1827, 0.1737, 0], ["Zn", "4a", 0.1222, 0.3685, 0.499], ["H", "4a", 0.0167, 0.9609, 0.3431], ["H", "4a", 0.035, 0.8312, 0.5677], ["As", "4a", 0.1674, 0.5828, 0.9945], ["O", "4a", 0.0182, 0.0838, 1.0028], ["O", "4a", 0.0418, 0.6842, 0.9034], ["O", "4a", 0.1639, 0.3923, 0.867], ["O", "4a", 0.183, 0.5665, 0.3239], ["O", "4a", 0.2115, 0.1803, 0.3694]], "relaxed_in": "r²SCAN", "starting_structure": "a measured one from the Crystallography Open Database"}, "values": {"bulk_modulus_GPa": 35.9, "shear_modulus_GPa": 20.9, "young_modulus_GPa": 52.6, "poisson_ratio": 0.26, "elastically_stable": true, "elastic_constants_GPa": {"C11": 70.6, "C12": 33.5, "C13": 19.2, "C22": 56.4, "C23": 14.2, "C33": 66.5, "C44": 28.3, "C55": 17.1, "C66": 20.7}, "density_g_per_cm3": 3.29, "hydrostatic_bulk_modulus_GPa": 35.4, "bulk_modulus_bounds_GPa": [35.4, 36.4], "shear_modulus_bounds_GPa": [20.2, 21.7], "universal_anisotropy_index": 0.38, "bulk_over_shear_modulus": 1.71, "young_moduli_along_x_y_z_GPa": [48.9, 40.1, 60.6], "linear_compressibilities_along_x_y_z_per_TPa": [5.69, 11.6, 10.9], "longitudinal_sound_speed_km_per_s": 4.4, "transverse_sound_speed_km_per_s": 2.52, "mean_sound_speed_km_per_s": 2.8, "debye_temperature_K": 369, "minimum_lattice_thermal_conductivity_W_per_m_K": 1.0}, "ground_state": {"method": "r²SCAN", "program": "dft", "energy_above_hull_meV_per_atom": 15, "magnetic_order": "none"}, "run_times": {"this_property": ["r²SCAN relaxation in a fixed cell for the elastic constants, 7 runs (40 atoms, 54 k-points): from 33 s (5 steps) to 65 s (7 steps) on 16 vCPUs (AMD EPYC), summing to 6.3 min."]}}